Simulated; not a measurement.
{"formula": "Na2MnGe2Se6", "space_group": "I4/mcm", "property": "the band gap in LAK, TASK, mTASK or HLE17, semilocal stand-ins for a hybrid", "method": {"name": "a meta-GGA made for gaps, starting from the crystal as relaxed in r²SCAN+rVV10", "program": "VASP 6.6.1", "settings": {"functional": "mTASK"}, "run_in": "mTASK", "in_general": "Each meta-GGA is self-consistent on the ground state's structure and magnetic order, without spin–orbit coupling. Against measured gaps, our mean signed errors for s–p semiconductors and for insulators over 4.5 eV were: TASK +0.1 and −0.5 eV, mTASK +0.4 and +0.5, LAK −0.2 and −2.4, HLE17 −0.3 and −1.7, and r²SCAN −0.6 and −2.5. All were low for oxides with empty d shells, and TASK averaged −0.7 in oxides and fluorides. VASP gives the levels, and our own scripts find the band edges. Any check in GPAW calls Libxc through a wrapper of our own for LAK and HLE17, and makes some of its PAW files afresh."}, "structure": {"cell": {"a": 7.745, "c": 18.98}, "sites": [["Na", "8f", 0, 0, 0.1116], ["Mn", "4b", 0, 0.5, 0.25], ["Ge", "8g", 0, 0.5, 0.0848], ["Se", "8h", 0.1639, 0.6639, 0], ["Se", "16l", 0.1712, 0.6712, 0.3411]], "relaxed_in": "r²SCAN+rVV10", "starting_structure": "a measured one from the Crystallography Open Database"}, "values": {"band_gap_in_mTASK_in_eV": 2.31, "excess_of_the_least_direct_gap_over_the_band_gap_in_mTASK_in_eV": 0.02}, "notes_on_the_results": {"notes": ["Band gap in mTASK, by VASP, on the structure and in the magnetic order that r²SCAN+rVV10 gave: 2.31 eV, indirect. The least direct gap is 2.33 eV. That is in the zone of the magnetic cell, which is twice as large as the crystal's primitive cell and folds its bands.", "Band gap in r²SCAN+rVV10 itself, by our DFT code in the ground state: 1.57 eV, indirect.", "Moments within atomic spheres in mTASK: Mn 4.50 μB (r²SCAN+rVV10 has 4.29)."]}, "run_times": {"this_calculation": ["VASP, mTASK ground state and band-edge search, including its r²SCAN start (44 atoms, 18 k-points, spin-polarised): 84 min on 60 vCPUs (AMD EPYC)."]}}